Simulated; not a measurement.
{"formula": "CaMg3Pd", "space_group": "Cmmm", "property": "electric field gradients and quadrupole couplings", "method": {"name": "r²SCAN", "program": "our DFT code", "known_error": "In our tests on 74 crystals, 83 quadrupole couplings of various elements lay typically 10% from the measured ones, and within 25% four times in five, though small ones can be far off."}, "notes": ["The gradients are for atoms at rest. Vzz is the tensor's principal value of largest size. A coupling is the size of eQVzz/h, for the isotope's tabulated quadrupole moment Q (Stone, IAEA, INDC(NDS)-0833, 2021). A site's number counts its element's sites in the structure's order.", "The gradient at Pd is what is left of large parts that cancel. In our repeats of gradients over 0.3 × 10²¹ V/m² that passed our other checks, our DFT code's and VASP's sizes differed by over a quarter at 3 of 36 sites of Pd and 12 of 55 of Pt."], "caution": "Some of these results are doubtful; see the notes after them.", "values": {"sites": {"Ca": {"Vzz_1e21_V_per_m2": -1.48, "asymmetry": 0.27, "isotope": "43Ca", "quadrupole_coupling_size_MHz": 1.46, "highest_NQR_line_MHz": 0.311}, "Mg1": {"Vzz_1e21_V_per_m2": -2.37, "asymmetry": 0.06, "Vzz_axis": "along a (towards a neighbouring Pd)", "isotope": "25Mg", "quadrupole_coupling_size_MHz": 11.4, "highest_NQR_line_MHz": 3.42}, "Mg2": {"Vzz_1e21_V_per_m2": 2.46, "asymmetry": 0.28, "Vzz_axis": "along b", "isotope": "25Mg", "quadrupole_coupling_size_MHz": 11.8, "highest_NQR_line_MHz": 3.49}, "Mg3": {"Vzz_1e21_V_per_m2": 0.67, "asymmetry": 0.29, "Vzz_axis": "at 88° to its shortest bond (to Pd)", "isotope": "25Mg", "quadrupole_coupling_size_MHz": 3.24, "highest_NQR_line_MHz": 0.956}, "Pd": {"Vzz_1e21_V_per_m2": -4.17, "asymmetry": 0.11, "isotope": "105Pd", "quadrupole_coupling_size_MHz": 66.5, "highest_NQR_line_MHz": 19.9}}}, "structure": {"cell": {"a": 8.652, "b": 12.667, "c": 4.253}, "sites": [["Ca", "4i", 0, 0.2934, 0], ["Mg", "2a", 0, 0, 0], ["Mg", "2c", 0.5, 0, 0.5], ["Mg", "8q", 0.1968, 0.1225, 0.5], ["Pd", "4g", 0.3104, 0, 0]], "relaxed_in": "r²SCAN", "starting_structure": "a calculated one from the Alexandria database"}, "ground_state": {"method": "r²SCAN", "program": "our DFT code", "energy_above_hull_meV_per_atom": 9, "magnetic_order": "none"}, "notes_on_the_results": {"notes": ["At Ca and Pd, a coarser mesh of k-points may change the gradient by up to a quarter, or by 0.04 × 10²¹ V/m² where it is small."]}, "run_times": {"this_property": ["Our DFT code, r²SCAN single point with electric field gradients, 2 runs (10 atoms): 14 s (864 k-points) and 27 s (1,920 k-points) on 16 vCPUs (AMD EPYC)."]}}